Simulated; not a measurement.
{"formula": "Ag3CuS2", "space_group": "I4_1/a", "property": "band gap", "method": {"name": "HSE06, without phonons or spin–orbit coupling, but for the values that name the coupling", "program": "dft", "known_error": "In our tests on 80 compounds of Cu or Ag, HSE06 missed the measured gap by 0.35 eV on average, and was usually too narrow."}, "notes": ["HSE06's band edges were sought on its k-mesh, at points where the ground state's bands lie at or near their edges, and where its own levels pointed to a narrower gap. So a place that symmetry doesn't fix is usually taken from those bands, and is only rough.", "Coordinates of k are in the reciprocal axes of the conventional cell.", "The remaining notes are on the crystal's structure and ground state.", "A crystal with this formula and space group has been made, but this one began from another, predicted structure, and needn't have the same arrangement of atoms."], "values": {"band_gap_eV": 1.95, "gap_type": "indirect, but nearly direct", "valence_top_at": "near k = (0.33, 0.33, 0)", "conduction_bottom_at": "Γ", "least_direct_gap_eV": 1.96, "least_direct_gap_at": "Γ", "band_gap_with_spin_orbit_eV": 1.94}, "measured": ["Measured on Ag3CuS2 (jalpaite, I41/amd): band gap 1.05 eV (298 K, direct).", "Measured on Ag3CuS2 (tetragonal, I41/amd): band gap 1.05 eV (298 K, direct, approximate value).", "Measured on Ag3CuS2 (room-temperature tetragonal, I41/amd): band gap 1.05 eV (powder, 300 K, diffuse reflectance).", "Measured on Ag3CuS2 (I41/amd): optical gap 1.05 eV (at room temperature, by diffuse reflectance, on a powder).", "Measured on Ag3CuS2 (jalpaite, I41/amd): optical gap 1.05 eV (optical reflectance)."], "structure": {"origin_choice": 2, "cell": {"a": 9.191, "c": 10.926}, "sites": [["Ag", "8c", 0, 0, 0], ["Ag", "16f", 0.1423, 0.0042, 0.5754], ["Cu", "8e", 0, 0.25, 0.4725], ["S", "16f", 0.0145, 0.4845, 0.7775]], "relaxed_in": "r²SCAN", "starting_structure": "a calculated one from the Alexandria database"}, "ground_state": {"method": "r²SCAN", "program": "dft", "energy_above_hull_meV_per_atom": 13, "band_gap_eV": 1.35, "magnetic_order": "none"}, "notes_on_the_results": {"notes": ["The gap with spin–orbit coupling is HSE06's, less the 0.01 eV that the coupling takes from the gap in r²SCAN on this structure."]}, "run_times": {"this_property": ["HSE06 single point with band energies (24 atoms, 45 k-points, bands at 6 k-points): 92 s on 32 vCPUs (Intel Xeon).", "r²SCAN+SOC single point with band energies (24 atoms, 3×3×3 k-mesh, with a search for the band edges over many further k-points): 18 s on 16 vCPUs (AMD EPYC).", "Together these used 54 vCPU-minutes.", "Of these, the runs added for a study of the band edges with spin–orbit coupling (methods run: r²SCAN+SOC) used 4.8 vCPU-minutes.", "A calculation may also rest on runs that weren't added for it."]}}